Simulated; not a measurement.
{"formula": "CaWO4", "space_group": "I4_1/a", "property": "orbital make-up of the electronic states", "method": {"name": "r²SCAN, with Löwdin's projections of the states", "program": "our DFT code", "known_error": "In our tests on 61 crystals, our DFT code and VASP agreed within 0.05 eV on a centre and 1 point on a share nine times in ten, but another choice of orbitals often changes a share by 10 to 60% of itself, and typically moves a centre by 0.1 eV, or by 0.3 for an early metal's d and 0.7 for a metal's p."}, "notes": ["Our DFT code projects the states on free atoms' orbitals, made orthogonal by Löwdin's method, and our own script averages over energy, so counts and shares are approximate.", "A shell's centre is the mean energy of the middle 80% of its filled states, over all its element's atoms, and its marks are the means around their 10% and 90% points. Its count includes its share of the bonds, so a formally empty shell has one too.", "What a shell has below the lowest energy that is counted, as in the 2s bands of N, O and F, is left out, so its count can be short.", "Energies are from the valence-band top, and states are counted down to −12 eV. A shell may have gaps between its marks, so its centre is a mean and needn't be a level. Weight in a distant band can pull a mark far out, and the centre too.", "The shares of the highest filled and the lowest empty state are means over any states that are degenerate with them. Those within 0.3 eV can differ, since a flatter band nearby can outweigh that state.", "The rest of the states lies in shells that aren't named, such as most elements' outer s, or in no orbital, as between the atoms. Most metals' empty p shells aren't projected on, so their neighbours' counts and shares take in part of that weight.", "The empty d shell of Ca is projected on for the shares, and not for the counts.", "The d shell of Ca is wide enough to take in part of the neighbours' states, so its weight in the filled states can be too high.", "These states are calculated without spin–orbit coupling, which would split W 5d.", "The remaining notes are on the crystal's structure and ground state.", "In a wide-gap oxide of Ti, V, Nb, Ta, Mo or W, the gap in r²SCAN is typically 0 to 15% below the measured edge of absorption, by our tests."], "structure": {"origin_choice": 2, "cell": {"a": 5.241, "c": 11.345}, "sites": [["Ca", "4a", 0, 0.25, 0.125], ["W", "4b", 0, 0.25, 0.625], ["O", "16f", 0.1539, 0.0086, 0.7109]], "relaxed_in": "r²SCAN", "starting_structure": "a measured one from the Crystallography Open Database"}, "values": {"filled_shells": {"W 5d": {"electrons_per_atom": 3.1, "centre_eV": -3.74, "lower_mark_eV": -4.6, "upper_mark_eV": -2.6}, "O 2p": {"electrons_per_atom": 4.9, "centre_eV": -2.11, "lower_mark_eV": -4.2, "upper_mark_eV": -0.4}}, "shares_within_0.3_eV_of_the_valence_band_top_percent": {"O 2p": 97, "Ca 3d": 1, "W 5d": 1, "the rest": 2}, "shares_within_0.3_eV_of_the_conduction_band_bottom_percent": {"W 5d": 60, "O 2p": 27, "Ca 3d": 7, "the rest": 6}, "shares_of_the_highest_filled_state_percent": {"O 2p": 98, "the rest": 1}, "shares_of_the_lowest_empty_state_percent": {"W 5d": 63, "O 2p": 23, "Ca 3d": 5, "the rest": 9}}, "ground_state": {"method": "r²SCAN", "program": "our DFT code", "energy_above_hull_meV_per_atom": 0, "magnetic_order": "none"}, "notes_on_the_results": {"notes": ["The remaining notes are on the crystal's structure and ground state.", "An estimate puts this formula's other structure higher. It rests on a stored DFT result in our DFT code's r²SCAN+rVV10, shifted by a fit to the scale of our DFT code's r²SCAN. Only the shift depends on a structure that a learned potential relaxed."]}, "run_times": {"this_property": ["Our DFT code, r²SCAN single point with density of states, 2 runs (12 atoms, 6×6×6 k-mesh, 12×12×12 k-mesh for the density of states): 15 to 16 s each on 16 vCPUs.", "Of these, the runs added for the analysis of the shells used 4.3 vCPU-minutes.", "Of these, the runs added for the analysis of the band edges used 4.0 vCPU-minutes."]}}